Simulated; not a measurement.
{"material": "amorphous La₅₄Al₂₃Sr₁₆Si₇ oxide", "family": "amorphous high-κ oxides", "design": {"base": "La", "second": "Sr", "second_percent": 16, "third": "Al", "third_percent": 23, "fourth": "Si", "fourth_percent": 7, "nitrogen": 0}, "nominal_atomic_percent": {"Al": 9.37, "La": 22.0, "O": 59.27, "Si": 2.85, "Sr": 6.52}, "method": "One cell of this glass, which learned potentials quenched from the melt and DFT then relaxed. One cell's values scatter about the glass's. Springs kept the hot anions from pairing. So fast a quench leaves more disorder than a real glass has, and the composition may really crystallise or unmix. VASP then calculated the cells in r²SCAN+rVV10 at one k-point, without spin. A cell counts as relaxed if no force is over 0.15 eV/Å. A learned potential proposes how the ions follow a strain or a field, and directions in which it slides are pinned. That can leave one cell's modulus a fifth too high. The moduli are Voigt's averages, an upper bound. Neighbours are counted within 1.32 times the cation's usual distance to its three nearest anions, and their means are over the cations. The mean bond length averages each kind of bond's median. The formation energy is from the elements' crystals and molecules, whose runs had their own cutoff and k-meshes, with no correction. The electrons' responses are plain r²SCAN's. The spectrum is of independent electrons on a finer mesh, with the empty bands raised by HSE06's shift. Tauc's line is fitted where α is 30,000 to 200,000 per cm, and no gap is given where it ends well below the cells' lowest transitions. The index is at 633 nm, from ε∞ in a finite field, with that spectrum's dispersion.", "check_against_measurements": {"summary": "Against measurements on dense films and bulk glasses of oxides and oxynitrides, this method's mean error, and its root-mean-square error in a change, were: density 1% low and 5% (45 cases); Young's modulus 18% low and 21% (29 cases); index 1% high and 3% (34 cases); dielectric constant κ 3% low and 37% (76 cases); Tauc gap 13% low and 23% (31 cases, and 1 with no value). Over amorphous materials of all sorts, they were 1% high and 2% for 50 bond lengths, and 1% high and 13% for 53 coordination numbers. No formation energy or thermal conductivity was compared.", "properties": {"density": {"bar": "met", "least_change_taken_as_resolved": "12%"}, "Young's modulus": {"bar": "missed, with an error in a change of 21% (23% among films), against a bar of 11% and 64% for predicting no change", "least_change_taken_as_resolved": "26%"}, "refractive index": {"bar": "missed, with an error in a change of 4.1% among films, against a bar of 3.5% and 19% for predicting no change", "least_change_taken_as_resolved": "7%"}, "dielectric constant κ": {"bar": "missed, with an error in a change of 37% (45% among films), against a bar of 15% and 90% for predicting no change", "least_change_taken_as_resolved": "57%"}, "Tauc gap": {"bar": "missed, with an error in a change of 23%, against a bar of 9% and 39% for predicting no change", "least_change_taken_as_resolved": "26%"}, "mean bond length": {"bar": "missed, with an error in a change of 2.7% among films, against a bar of 2% and 22% for predicting no change", "least_change_taken_as_resolved": "4%"}, "mean coordination number": {"bar": "missed, with an error in a change of 13% (15% among films), against a bar of 10% and 69% for predicting no change", "least_change_taken_as_resolved": "17%"}}}, "known_limit": "In the comparison with measurements, five of nine films with much La or Zr had a calculated κ of 1.6 to 1.8 times the measured one, though two of LaLuO₃ had a third too little. So a rise in κ that comes from adding either may not be real.", "atoms_in_the_cell": {"Al": 10, "La": 22, "O": 59, "Si": 2, "Sr": 7}, "density_g_per_cm3": 5.252, "youngs_modulus_gpa": 70.336, "mean_coordination": 5.976, "mean_bond_length_angstrom": 2.358, "formation_energy_ev_per_atom": -3.488, "static_dielectric_constant": 22.883, "refractive_index": 1.924, "tauc_gap_ev": 5.459, "bulk_modulus_gpa": 67.984, "shear_modulus_gpa": 26.491, "electronic_dielectric_constant": 3.603, "hse06_gap_between_levels_at_gamma_ev": 5.029, "failures": [], "structure_from_the_learned_potential": {"cubic_cell_side_angstrom": 11.605, "positions_angstrom": {"Al": [[1.559, 2.843, 5.546], [6.654, 7.465, 3.511], [11.477, 8.339, 8.524], [9.808, 7.637, 3.135], [4.097, 1.431, 4.861], [4.362, 2.476, 2.247], [6.438, 10.596, 10.866], [3.831, 5.837, 2.71], [0.155, 9.407, 4.323], [8.106, 9.667, 1.581]], "La": [[2.115, 10.904, 6.576], [2.229, 5.363, 8.524], [10.692, 3.234, 7.138], [3.769, 8.202, 4.956], [7.484, 1.831, 1.468], [4.91, 8.302, 0.646], [3.896, 0.717, 11.284], [10.735, 4.441, 10.83], [10.308, 1.12, 3.87], [5.852, 10.879, 7.728], [7.195, 2.111, 5.55], [10.092, 10.871, 7.105], [5.929, 10.607, 3.612], [1.353, 3.486, 2.282], [1.276, 1.618, 9.241], [7.678, 4.718, 8.068], [8.566, 1.282, 9.493], [2.309, 10.88, 2.464], [5.033, 7.323, 8.308], [8.574, 8.254, 9.708], [4.423, 4.616, 5.656], [4.986, 2.538, 8.68]], "O": [[0.813, 7.009, 7.942], [11.568, 0.466, 1.743], [11.601, 11.031, 4.989], [3.663, 6.583, 6.533], [3.53, 6.639, 1.214], [0.232, 2.162, 11.293], [9.614, 5.098, 6.457], [10.301, 8.485, 4.624], [3.877, 4.146, 2.29], [5.257, 6.386, 3.558], [9.55, 8.707, 1.765], [0.941, 4.916, 0.615], [0.136, 2.966, 4.48], [9.899, 8.51, 7.752], [5.458, 10.809, 0.714], [7.176, 2.261, 7.906], [0.681, 9.911, 8.158], [0.507, 3.867, 9.03], [10.934, 6.304, 3.006], [6.31, 8.517, 4.888], [8.664, 5.895, 10.477], [3.2, 2.866, 10.131], [5.302, 1.705, 3.551], [3.496, 7.01, 9.93], [4.688, 4.713, 8.092], [8.274, 6.828, 3.609], [0.594, 9.325, 2.612], [6.656, 4.412, 5.864], [3.314, 0.178, 8.88], [8.005, 9.991, 11.438], [6.756, 8.652, 2.174], [5.335, 2.356, 0.808], [9.458, 1.068, 0.195], [2.332, 10.443, 0.137], [3.975, 9.27, 2.749], [11.031, 8.347, 10.243], [1.545, 8.837, 5.233], [4.706, 2.041, 6.375], [2.896, 2.644, 4.443], [8.1, 4.25, 0.877], [1.724, 4.36, 6.397], [9.492, 1.386, 5.995], [6.591, 4.187, 10.257], [8.303, 2.385, 3.475], [6.56, 11.444, 5.652], [5.715, 9.285, 9.907], [2.452, 6.112, 3.737], [10.673, 0.887, 8.597], [1.324, 1.602, 6.773], [10.574, 2.864, 1.82], [2.902, 1.58, 1.787], [8.132, 10.685, 8.431], [7.309, 7.097, 8.118], [9.404, 3.452, 9.108], [4.074, 9.38, 7.219], [3.561, 11.384, 4.681], [6.334, 6.304, 0.168], [6.177, 0.519, 10.02], [8.004, 11.172, 2.5]], "Si": [[10.856, 1.599, 0.821], [7.417, 5.172, 11.303]], "Sr": [[0.588, 6.376, 5.427], [2.658, 9.371, 9.575], [8.548, 7.388, 6.054], [1.18, 7.081, 1.657], [11.122, 10.014, 0.406], [4.314, 4.779, 11.363], [9.185, 4.602, 3.161]]}}, "structure_relaxed_by_dft": {"cubic_cell_side_angstrom": 11.602, "positions_angstrom": {"Al": [[1.541, 2.836, 5.533], [6.664, 7.461, 3.493], [11.462, 8.336, 8.509], [9.815, 7.62, 3.122], [4.088, 1.43, 4.853], [4.385, 2.475, 2.249], [6.455, 10.598, 10.862], [3.833, 5.833, 2.693], [0.143, 9.404, 4.307], [8.112, 9.662, 1.572]], "La": [[2.119, 10.905, 6.567], [2.19, 5.36, 8.556], [10.692, 3.237, 7.158], [3.795, 8.213, 4.935], [7.509, 1.848, 1.446], [4.905, 8.299, 0.638], [3.903, 0.706, 11.302], [10.688, 4.393, 10.901], [10.298, 1.122, 3.879], [5.845, 10.906, 7.707], [7.181, 2.133, 5.54], [10.074, 10.863, 7.097], [5.939, 10.618, 3.584], [1.38, 3.525, 2.287], [1.288, 1.621, 9.237], [7.66, 4.718, 8.089], [8.559, 1.272, 9.488], [2.287, 10.867, 2.475], [5.006, 7.33, 8.292], [8.565, 8.247, 9.715], [4.365, 4.617, 5.655], [4.975, 2.54, 8.678]], "O": [[0.798, 7.004, 7.928], [11.548, 0.457, 1.804], [11.577, 11.023, 4.98], [3.605, 6.584, 6.506], [3.517, 6.633, 1.199], [0.34, 2.093, 11.333], [9.547, 5.043, 6.458], [10.307, 8.458, 4.621], [3.905, 4.143, 2.274], [5.246, 6.407, 3.544], [9.546, 8.688, 1.752], [0.933, 4.925, 0.606], [0.133, 2.973, 4.455], [9.878, 8.497, 7.753], [5.492, 10.819, 0.726], [7.16, 2.251, 7.901], [0.673, 9.898, 8.118], [0.485, 3.86, 9.08], [10.961, 6.302, 3.003], [6.312, 8.525, 4.862], [8.679, 5.906, 10.483], [3.204, 2.855, 10.138], [5.311, 1.714, 3.565], [3.486, 7.037, 9.933], [4.644, 4.736, 8.125], [8.281, 6.814, 3.599], [0.56, 9.324, 2.592], [6.583, 4.413, 5.899], [3.294, 0.172, 8.888], [8.032, 10.009, 11.426], [6.766, 8.651, 2.159], [5.361, 2.348, 0.81], [9.494, 1.096, 0.174], [2.361, 10.447, 0.146], [3.98, 9.272, 2.733], [11.044, 8.372, 10.238], [1.567, 8.856, 5.178], [4.685, 1.998, 6.39], [2.904, 2.674, 4.455], [8.149, 4.259, 0.883], [1.685, 4.337, 6.421], [9.478, 1.394, 6.012], [6.602, 4.186, 10.284], [8.309, 2.38, 3.467], [6.545, 11.458, 5.635], [5.721, 9.282, 9.914], [2.441, 6.042, 3.715], [10.674, 0.85, 8.623], [1.319, 1.588, 6.749], [10.602, 2.901, 1.785], [2.929, 1.563, 1.815], [8.11, 10.677, 8.42], [7.291, 7.093, 8.128], [9.385, 3.443, 9.123], [4.08, 9.392, 7.194], [3.539, 11.388, 4.66], [6.351, 6.322, 0.182], [6.186, 0.532, 10.035], [8.028, 11.167, 2.496]], "Si": [[10.896, 1.597, 0.837], [7.434, 5.182, 11.32]], "Sr": [[0.653, 6.393, 5.411], [2.614, 9.378, 9.583], [8.549, 7.359, 6.05], [1.167, 7.101, 1.601], [11.08, 10.033, 0.41], [4.319, 4.777, 11.348], [9.24, 4.59, 3.203]]}}, "run_times": ["melt and quench on the learned potential PET-MAD-S 1.6 (with VASP's single points, to correct its pressure), 6 runs (96 to 103 atoms): 5,562 to 8,272 s each on 4 vCPUs (AMD EPYC).", "r²SCAN+rVV10 relaxation in VASP, 6 runs (96 to 103 atoms): 718 to 3,343 s each on 16 vCPUs (AMD EPYC, Intel Xeon).", "r²SCAN response to a field in VASP, 4 runs (96 to 103 atoms): 2,023 to 6,559 s each on 16 vCPUs (AMD EPYC, Intel Xeon).", "r²SCAN+rVV10 force constants in VASP, 4 runs (96 to 103 atoms): 941 to 3,540 s each on 16 vCPUs (AMD EPYC).", "r²SCAN+rVV10 elastic constants in VASP, with no result: 3,012 s on 16 vCPUs (AMD EPYC).", "HSE06 levels in VASP, 4 runs (96 to 103 atoms): 239 to 525 s each on 16 vCPUs (AMD EPYC, Intel Xeon).", "r²SCAN optical spectrum in VASP, 4 runs (96 to 103 atoms): 645 to 1,967 s each on 16 vCPUs (AMD EPYC, Intel Xeon).", "r²SCAN+rVV10 elastic constants in VASP, 5 runs (100 to 103 atoms): 1,073 to 3,542 s each on 16 vCPUs (AMD EPYC, Intel Xeon)."]}